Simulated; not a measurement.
{"film": "amorphous Ga–Zn oxide (Ga:Zn = 1:1)", "defect": "an oxygen vacancy", "method": "Plane-wave PAW DFT in VASP 6.6.1, with the potentials In_d, Ga_d_GW, Zn, O and H, at 450 eV, in a periodic amorphous cell of about 72 metal atoms, made self-consistent at the one k-point (¼, ¼, ¼). Each run begins with a rough one in PBEsol, which in a charged cell gives a BRMIX warning, as it starts from neutral atoms. Every run is a single point at a structure that r²SCAN relaxed in our DFT code, in a cell that a learned potential had quenched. A defect's structure is a minimum from a search about one site. It needn't be the lowest there, nor its charge the stable one. The cell has one defect for about 100 O, and a uniform background cancels any charge. Its O are matched to the perfect film's by the least movement, which also names any vacant site, and a distance from the defect is from the nearest of that site and its H. The O K edge is the absorption of X-rays by one O's 1s electron, in the dipole approximation, as the mean of three polarisations. The cell is made self-consistent, without spin, with a whole 1s electron or half of one taken from that O and from the cell, in the meta-GGA r²SCAN or LAK. With that density held, the empty levels are found at four special k-points. A line's energy is its level, plus the cost in total energy of the whole hole in the same functional, plus one constant for each method, which puts crystalline ZnO's highest peak at 537.6 eV, the median of seven published spectra, which span 1.1 eV. Lines are Gaussians, 1 eV wide at half height, and there are no vibrations or excitations of a second electron. Everything is for 528 to 548 eV. The edge is where the cross-section first reaches 0.25 Mb, the mean energy is weighted by it, and a peak is a maximum that stands out by 3% of the highest. An initial-state shift is the depth of r²SCAN's 1s level with no hole, less the mean in the perfect cell. For that, the levels of the half of the atoms that lie furthest from the defect are aligned with the perfect cell's. The O is the hydroxyl's, or at a vacancy the one within 4 Å whose level the vacancy changes most, up or down. It's compared with the O at the same site of the perfect film. A film's spectrum would be the mean over all its O. The initial-state shifts aren't corrected for the charged defect's periodic images or background. In, Ga and Zn count as bonded to O within 2.65, 2.35 and 2.5 Å, and to H within 2.45, 2.2 and 2.25, and H to O within 1.3.", "film's_making": "The film is modelled by 8 cubic, periodic and stoichiometric cells of 162 atoms, with no surface and no hydrogen of their own. A learned potential cooled each from a melt, at 10 K/ps from 1,900 to 700 K, at no pressure. r²SCAN relaxed the cells to zero pressure, though a cube keeps a shear stress of about 1 GPa, and aged them: it put a vacancy (neutral, and +2) or a proton at each O, or a hydride beside each metal atom, relaxed, undid that and relaxed again, and kept any form that was over 0.04 eV lower with no O–O or metal–metal bond. A wider search can still find lower ones. A sputtered or ALD film isn't made so, and its structure may differ.", "known_errors": "At three sites in r²SCAN with a whole hole, a 3×3×3 mesh in place of the four k-points changed the cross-section by 1% on average, and moved the edge and peaks by at most 0.1 eV, though a faint peak can come or go. No larger cell was tried, and no second code has repeated a spectrum.", "lab_check": "Six measured peaks of crystalline β-Ga₂O₃, In₂O₃ and Mg(OH)₂ were compared with our nearest ones. On the scale that we had fixed beforehand, from the highest peaks of ZnO and MgO, r²SCAN's with a whole hole were 1.0 eV off on average, or 30% of the peaks' spacing, which misses our bar of 15%. That matched different peaks of MgO, so after seeing the spectra we set the scale here on ZnO alone. On it the miss is 0.5 eV (15%) with a whole hole in either functional, which is no fresh test. Half a hole does as well on the oxides, but gives no separate first peak in the hydroxide. The heights weren't checked, and we found no measured spectrum of a film like these or of a defect.", "series": "O K edges: oxygen vacancies in amorphous Ga–Zn oxide (Ga:Zn = 1:1)", "cell": {"name": "cell 6, site 107", "atoms_with_no_defect": "Ga36 Zn36 O90", "side_Å": 12.66, "film's_density_g/cm³": 5.17}, "charge": "+2", "metals_about_the_vacant_site_in_the_perfect_film": "Ga2Zn", "atoms_within_4_Å_of_the_defect_or_described_below,_by_their_numbers_in_this_cell,_xyz_in_Å": "the vacant site: 0.00 0.00 0.00; O 84: -1.80 0.13 0.76; Ga 17: -1.44 -1.34 -0.16; Ga 4: -0.84 1.71 0.82; O 103: 1.06 1.75 0.57; Zn 53: 2.19 -1.24 -0.26; O 81: -1.47 -1.35 -1.95; O 119: 0.17 -0.78 2.93; O 146: -0.71 -2.94 0.44; O 75: 2.86 0.23 -1.15; O 160: 1.45 -1.94 -2.04; O 80: -1.11 3.10 -0.35; Ga 1: 0.00 -1.42 -3.02; Ga 26: 1.74 2.74 -0.91; Ga 30: 2.23 1.71 2.07; O 130: 2.23 -2.43 1.16; O 100: -1.43 2.06 2.51; Ga 23: 1.85 -1.39 2.78; O 151: 2.92 0.02 2.25; O 98: -2.11 1.54 -2.78; O 153: 0.97 2.72 -2.61; O 138: -3.23 -2.27 -0.19; Zn 58: -0.61 0.87 3.82", "about_this_form": ["A wider search in r²SCAN has since found a lower form at this site and charge."], "O": "atom 138", "is": "the most changed O within 4 Å", "neighbours_(and_how_many_O_each_metal_has)": "Ga at 1.92 Å (4 O), Ga at 1.94 Å (4 O), Ga at 2.02 Å (4 O), Zn at 2.05 Å (4 O)", "from_the_defect_Å": 3.96, "in_the_perfect_film": "Ga at 1.84 Å (4 O), Ga at 1.92 Å (5 O), Zn at 1.97 Å (4 O)", "moved_from_there_Å": 0.75, "initial-state_shift_in_r²SCAN_eV": 1.03, "of_which_the_change_from_the_perfect_film_eV": 1.25, "absorption_in_the_perfect_film": {"cross-section_in_Mb_at_every_0.5_eV_from_528_eV": {"r²SCAN, whole hole": "0.00 0.00 0.00 0.00 0.00 0.00 0.01 0.06 0.13 0.27 0.47 0.70 0.92 1.16 1.23 1.03 0.79 0.68 0.76 0.94 1.02 0.88 0.72 0.56 0.43 0.39 0.37 0.37 0.37 0.36 0.38 0.44 0.48 0.45 0.44 0.44 0.41 0.38 0.37 0.34 0.33", "r²SCAN, half a hole": "0.00 0.00 0.00 0.00 0.00 0.01 0.03 0.07 0.15 0.26 0.39 0.51 0.70 1.02 1.19 1.13 0.92 0.81 0.89 1.09 1.20 1.20 1.06 0.81 0.65 0.54 0.51 0.48 0.44 0.43 0.49 0.54 0.53 0.52 0.53 0.52 0.49 0.46 0.43 0.40 0.40", "LAK, whole hole": "0.00 0.00 0.00 0.00 0.00 0.00 0.02 0.06 0.14 0.28 0.50 0.71 0.92 1.13 1.14 0.97 0.76 0.68 0.78 0.94 0.94 0.80 0.69 0.56 0.43 0.38 0.35 0.35 0.35 0.36 0.38 0.45 0.47 0.44 0.44 0.42 0.38 0.36 0.36 0.34 0.33"}, "peaks_in_eV_(and_Mb)": {"r²SCAN, whole hole": "534.8 (1.24), 537.9 (1.02), 543.9 (0.48)", "r²SCAN, half a hole": "535.1 (1.19), 538.3 (1.21), 543.6 (0.54)", "LAK, whole hole": "534.7 (1.17), 537.7 (0.97), 543.9 (0.47)"}, "edge_eV": {"r²SCAN, whole hole": 532.46, "r²SCAN, half a hole": 532.48, "LAK, whole hole": 532.4}, "mean_energy_eV": {"r²SCAN, whole hole": 538.77, "r²SCAN, half a hole": 539.16, "LAK, whole hole": 538.74}}, "absorption_with_the_defect": {"cross-section_in_Mb_at_every_0.5_eV_from_528_eV": {"r²SCAN, whole hole": "0.00 0.00 0.00 0.00 0.00 0.00 0.00 0.00 0.01 0.04 0.16 0.43 0.77 1.02 1.32 1.54 1.28 0.95 0.89 0.91 0.94 0.94 0.91 0.75 0.59 0.52 0.47 0.41 0.36 0.35 0.36 0.36 0.36 0.38 0.36 0.35 0.35 0.35 0.33 0.32 0.33", "r²SCAN, half a hole": "0.00 0.00 0.00 0.00 0.00 0.00 0.00 0.01 0.03 0.08 0.19 0.35 0.51 0.72 1.10 1.39 1.25 1.13 1.09 1.14 1.25 1.31 1.19 0.96 0.85 0.79 0.70 0.56 0.47 0.46 0.45 0.46 0.48 0.47 0.44 0.44 0.42 0.40 0.39 0.39 0.39", "LAK, whole hole": "0.00 0.00 0.00 0.00 0.00 0.00 0.00 0.00 0.01 0.06 0.21 0.49 0.79 1.04 1.31 1.40 1.12 0.92 0.91 0.92 0.91 0.89 0.85 0.68 0.56 0.52 0.46 0.39 0.35 0.34 0.35 0.35 0.36 0.37 0.35 0.34 0.35 0.34 0.32 0.31 0.32"}, "peaks_in_eV_(and_Mb)": {"r²SCAN, whole hole": "535.5 (1.54), 538.1 (0.94)", "r²SCAN, half a hole": "535.5 (1.39), 538.5 (1.31)", "LAK, whole hole": "535.3 (1.41)"}, "edge_eV": {"r²SCAN, whole hole": 533.2, "r²SCAN, half a hole": 533.21, "LAK, whole hole": 533.08}, "mean_energy_eV": {"r²SCAN, whole hole": 538.78, "r²SCAN, half a hole": 539.26, "LAK, whole hole": 538.75}}, "change_from_the_perfect_film_eV": {"edge": {"r²SCAN, whole hole": 0.75, "r²SCAN, half a hole": 0.73, "LAK, whole hole": 0.68}, "mean energy": {"r²SCAN, whole hole": 0.01, "r²SCAN, half a hole": 0.1, "LAK, whole hole": 0.01}}, "run_times": ["r²SCAN ground state, with core levels and field gradients, in VASP, 2 runs (161 to 162 atoms): 529 to 904 s each on 16 vCPUs (AMD EPYC).", "r²SCAN single point with a core hole, and its absorption at that density, in VASP, 2 runs (161 to 162 atoms): 1,374 to 2,285 s each on 16 vCPUs (AMD EPYC, Intel Xeon).", "r²SCAN single point with half a core hole, and its absorption at that density, in VASP, 2 runs (161 to 162 atoms): 1,852 to 2,290 s each on 16 vCPUs (AMD EPYC, Intel Xeon).", "LAK single point with a core hole, and its absorption at that density, in VASP, 2 runs (161 to 162 atoms): 1,763 to 2,239 s each on 16 vCPUs (AMD EPYC).", "LAK ground state, with core levels and field gradients, in VASP, 2 runs (161 to 162 atoms): 487 to 691 s each on 16 vCPUs (AMD EPYC, Intel Xeon)."]}